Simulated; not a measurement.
{"formula": "Cu2CoSiS4", "space_group": "I-42m", "property": "band gap", "method": {"name": "HSE06, without phonons or spin–orbit coupling", "program": "dft", "known_error": "In our tests on 44 magnetic insulators of 3d metals, HSE06 missed the measured gap, mostly an edge of absorption, by 0.7 eV on average, and was usually too wide."}, "notes": ["Whether the gap is direct is judged in the zone of the magnetic cell, which is twice as large as the crystal's primitive cell and folds its bands.", "HSE06 can open a false gap in a magnetic chalcogenide, pnictide or intermetallic compound of V, Cr, Fe, Co or Ni that is really a metal, or make a real gap far too wide: in one of our tests three times the measured one.", "The remaining notes are on the crystal's structure and ground state.", "r²SCAN can choose the wrong magnetic order, or give one to a crystal that really has none."], "structure": {"cell": {"a": 5.195, "c": 10.418}, "sites": [["Cu", "4d", 0, 0.5, 0.25], ["Co", "2a", 0, 0, 0], ["Si", "2b", 0, 0, 0.5], ["S", "8i", 0.2376, 0.2376, 0.3785]], "relaxed_in": "r²SCAN", "starting_structure": "a measured one from the Crystallography Open Database"}, "values": {"band_gap_eV": 1.97, "gap_type": "indirect", "least_direct_gap_eV": 2.29}, "ground_state": {"method": "r²SCAN", "program": "dft", "energy_above_hull_meV_per_atom": 0, "band_gap_eV": 0.55, "magnetic_order": "antiferromagnetic"}, "run_times": {"this_property": ["HSE06 single point with band energies (16 atoms, 30 k-points, bands at 5 k-points, spin-polarised): 9.8 min on 16 vCPUs (AMD EPYC)."]}}